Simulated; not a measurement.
{"formula": "Cs2Cu2HfTe4", "space_group": "C222", "property": "spin–orbit splittings at the band edges", "method": {"name": "r²SCAN with spin–orbit coupling", "program": "dft", "known_error": "In our tests on 11 semiconductors with no atom heavier than tellurium, r²SCAN's split-off energies were typically 5% under the measured ones (in Carrier and Wei, arXiv:cond-mat/0403409), while its gaps are usually too narrow, and its spin splittings have had only one test against measurement (Sakano et al., arXiv:1205.3005)."}, "notes": ["The bands, and so the gap, were made self-consistent with spin–orbit coupling, with no atom moved.", "Coordinates of k are in the reciprocal axes of the conventional cell.", "The remaining notes are on the crystal's structure and ground state.", "r²SCAN+rVV10 puts Cu's and Ag's filled d levels too high, so such a compound's gap is typically 0.6 to 1.1 eV too narrow, and can close."], "values": {"r²SCAN_gap_without_the_coupling_eV": 1.56, "r²SCAN_gap_with_the_coupling_eV": 1.54, "valence_top_at": "near k = (0, 0, 0.46)", "conduction_bottom_at": "zone-boundary point k = (0, 1, 0)", "valence_spin_splitting_meV": 13, "valence_spin_splitting_coefficient_α_eV_Å": 0.15, "conduction_spin_splitting_meV": 0, "conduction_spin_splitting_coefficient_α_eV_Å": 0.14}, "structure": {"cell": {"a": 6.213, "b": 15.337, "c": 6.21}, "sites": [["Cs", "4k", 0.25, 0.25, 0.2495], ["Cu", "2a", 0, 0, 0], ["Cu", "2c", 0.5, 0, 0.5], ["Hf", "2b", 0, 0.5, 0], ["Te", "8l", 0.2426, 0.0974, 0.7427]], "relaxed_in": "r²SCAN+rVV10", "starting_structure": "a calculated one, made by putting other elements into a structure from the Materials Project or the Crystallography Open Database and relaxing it with the learned potential PET-OMat"}, "ground_state": {"method": "r²SCAN+rVV10", "program": "dft", "energy_above_hull_meV_per_atom": 0, "magnetic_order": "none"}, "notes_on_the_results": {"notes": ["Without the coupling, neither edge is a threefold level that lies clear of the other bands, so no split-off energy is given.", "Spins at the valence edge: the band's two branches lie 13 meV apart. The edge lies 0.042 Å⁻¹ from the zone-boundary point k = (0, 0, 0.5), where time reversal makes them meet, and 2.0 meV higher than the band there. Near that point they part by 2αk, with a linear coefficient α of 0.15 eV Å across [0 1 0] and 0.07 along it. The spins point towards the point or away from it, in a radial pattern. Their component along any one axis makes up at most 52% of their squared length, with each direction of k weighted by its splitting squared. But the spin–orbit field that splits the branches keeps less to one axis than the spins do, since they follow it more fully along some axes than along others. The field's share, which is the largest α² over the sum of α² along α's three principal axes, is 48%, and counts as the overall share. Rashba's pattern makes up 0% of the spins' squared length, with the same weights.", "Spins at the conduction edge: the band's two branches lie within 1 meV of each other. Near the zone-boundary point k = (0, 1, 0) they part by 2αk, with a linear coefficient α of 0.14 eV Å along [1 0 0], 0.07 along [0 0 1], and next to nothing at right angles to both. The spins point towards the point or away from it, in a radial pattern, one way where k lies along [0 0 1] and the other way where it lies across that. Their component along any one axis makes up at most 76% of their squared length, with each direction of k weighted by its splitting squared. Rashba's pattern makes up 0% of the spins' squared length, with the same weights."]}, "run_times": {"this_property": ["r²SCAN single point, 2 runs (9 atoms): 15 s (36 k-points) and 42 s (144 k-points) on 4 vCPUs (Intel Xeon).", "r²SCAN single point with band energies, 2 runs (9 atoms, 36 k-points): 17 s (bands at 15 k-points) and 64 s (bands at 64 k-points) on 4 vCPUs (Intel Xeon).", "r²SCAN+SOC single point with band energies (9 atoms, 36 k-points, with a search for the band edges over many further k-points): 33 s on 16 vCPUs (AMD EPYC).", "Together these used 18 vCPU-minutes."]}}